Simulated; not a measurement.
{"formula": "Ca2ZrTiSi2O10", "space_group": "P-1", "property": "point defect", "of": {"defect": "Al on Ti's site"}, "method": {"name": "r²SCAN supercell at one k-point, searched from several starting structures in PBEsol, relaxed in VASP, given its energies by single points in our DFT code, corrected for its size, and set against HSE06's band edges", "program": "VASP 6.6.1 for the supercells' structures, with our DFT code for their energies, our DFT code for the band edges and the permittivity, and pydefect 0.10.1 for the correction", "known_error": "Twenty-four acceptors' levels were 0.26 eV from measured ones on average, and mostly too deep; formation energies were 0.5 eV off for Schottky and Frenkel pairs, nearly all in halides, and a like calculation of neutral oxygen vacancies was 0.8 eV off. All those tests but the oxygen vacancies' had VASP's energies for the supercells, and not our DFT code's. The cells weren't relaxed again in our DFT code, which would usually change the energies only slightly. A capture's relaxation and emission peak are more sensitive to that."}, "notes": ["Charges from +1 to −1 were calculated, in a supercell of 80 atoms whose images lie 10.2 Å apart. There, at one mean-value k-point, away from Γ, VASP relaxed nine defect structures with PBEsol, and then, with r²SCAN, the best at each charge that the defect held. A relaxation stops, often at its first step in the second functional, once it is predicted to gain under 4 meV more in the first or 8 meV in the second, and that gain is counted. One that runs out of steps may have up to 50 meV left. The size correction (after Kumagai and Oba) uses a static permittivity of 12 to 28 by axis.", "The remaining notes are on the crystal's structure and ground state.", "In a wide-gap oxide of Ti, V, Nb, Ta, Mo or W, the gap in r²SCAN is typically 0 to 15% below the measured edge of absorption, by our tests."], "caution": "Some of these results are doubtful; see the notes after them.", "structure": {"cell": {"a": 5.415, "b": 5.583, "c": 7.252, "alpha": 104.26, "beta": 102.65, "gamma": 106.41}, "sites": [["Ca", "2i", 0.3373, 0.6684, 0.7041], ["Zr", "1a", 0, 0, 0], ["Ti", "1b", 0, 0, 0.5], ["Si", "2i", 0.323, 0.6858, 0.2556], ["O", "2i", 0.0876, 0.9294, 0.7379], ["O", "2i", 0.0943, 0.6815, 0.3733], ["O", "2i", 0.2724, 0.3915, 0.1113], ["O", "2i", 0.323, 0.8888, 0.1289], ["O", "2i", 0.3894, 0.2396, 0.5691]], "relaxed_in": "r²SCAN", "starting_structure": "a calculated one from the Materials Project"}, "values": {"host_band_gap_eV": 5.01, "stable_charges": [1, 0, -1], "transition_levels": [{"charges": "+1/0", "above_valence_band_eV": 0.97, "below_conduction_band_eV": 4.04}, {"charges": "0/-1", "above_valence_band_eV": 1.31, "below_conduction_band_eV": 3.71}], "formation_energy_with_fermi_level_at_valence_band_top_eV": {"+1": null, "0": 1.9, "-1": 3.2}, "formation_energy_with_fermi_level_in_mid_gap_eV": 0.7, "growth_for_these_energies": {"favours_the_defect": "most", "chemical_potentials_from_elements_at_0_K_eV": {"Al": -6.9, "Ti": -8.0}, "in_equilibrium_with": ["the phases into which the crystal would decompose, in its place", "O₂ gas at 1000 K and 1 bar", "solid CaSiO₃ from the Materials Project", "solid CaTiSiO₅ from the Materials Project", "solid Ca₃Al₂Si₃O₁₂ from the Materials Project"]}, "unpaired_electrons": {"+1": null, "0": 1, "-1": 0}, "capture_of_a_carrier": {"charge_before": 0, "captures": "electron", "zero_phonon_line_eV": 3.71, "relaxation_energy_eV": null, "mean_phonon_energy_meV": null, "huang_rhys_factor": null, "classical_barrier_to_nonradiative_capture_eV": null, "emission_peak_if_radiative_eV": null, "emission_width_at_300_K_eV": null}}, "ground_state": {"method": "r²SCAN", "program": "our DFT code", "energy_above_hull_meV_per_atom": 10, "magnetic_order": "none"}, "notes_on_the_results": {"notes": ["Aligned by the mean electrostatic potential, HSE06's valence-band top lies 0.74 eV below r²SCAN's, and its conduction-band bottom 0.62 eV above r²SCAN's, whose gap is 3.64 eV with the supercell's settings. Unless it is said below, a deep level stays put while those edges move, so its depth changes by that edge's shift.", "The formation energies and levels are from single points in our DFT code with r²SCAN, at the same k-point, on the structures that VASP relaxed: the perfect cell's and the defect's at charges of +1, 0 and −1. The elements' energies are our DFT code's too, as the chemical potentials are. The structures, the spins, the orbitals that decide which states count and the relaxation that follows a capture are VASP's. So are r²SCAN's own gap and band edges above, and the energy by which the perfect crystal traps a carrier, which therefore compares only roughly with the energies here.", "At a charge of −1, it has 6 O at 1.80 to 2.01 Å, where Ti had 6 O at 1.85 to 2.04 Å. At a charge of 0, with one unpaired electron and 69% of the atoms' spin on one O, it has 6 O at 1.78 to 2.01 Å, where Ti had 6 O at 1.85 to 2.04 Å. At a charge of +1, it has 6 O at 1.74 to 2.04 Å, where Ti had 6 O at 1.85 to 2.04 Å, and lies 0.3 Å off the site, and one O atom has moved 0.8 Å off its site, and two O have formed a bond of 1.53 Å.", "These energies put the crystal 10 meV per atom above its competing phases of other formulas, which is within the functional's error, so it is taken as level with them, which narrows the chemical potentials' range or fixes them.", "At a charge of 0 the defect can capture an electron from the conduction-band bottom, which frees 3.71 eV. The energy that the atoms then give to phonons is too sensitive to the small forces that were left on the initial structure, so it isn't given, and nor is what follows from it. Any error in HSE06's gap passes into these energies. The electron is taken from its band's edge, though by this method it first traps itself in this crystal, by 0.89 eV, which would lower the zero-phonon line by as much.", "O₂ is taken as no richer than at 1000 K and 1 bar, and all else is at 0 K. With the Fermi level less than 1.81 eV below the conduction-band bottom its energy is below zero, so it would form until it had pushed the Fermi level back.", "By this method, the last hole at a charge of +1 is bound hardly more deeply, if at all, than one that traps itself in the perfect crystal, which gains 1.06 eV with its self-interaction avoided. So it may belong or pass to the host, and that charge may not be stable. This Al has no valence electron left to give once the defect's charge is −1, so at +1 the further holes are on the host's atoms. Only the nearest neighbours are listed, so longer bonds may be left out. In such a compound of Ti, HSE06's gap may be too wide as well as too narrow, and the levels' depths err with it. The edges' error also passes into the formation energies of charged states, and of those with a shallow or localised carrier.", "With two or more holes, this defect may have a lower structure than the search found, since two O atoms can then bond, and not every pair was tried. So the values that this is likeliest to change aren't given, and the others are for the structures that were found."]}, "run_times": {"this_property": ["Our DFT code, r²SCAN single point (16 atoms, 60 k-points): 15 s on 4 vCPUs (Intel Xeon).", "Our DFT code, HSE06 single point with band energies (16 atoms, 36 k-points, bands at 2 k-points): 55 s on 16 vCPUs (AMD EPYC).", "Our DFT code, r²SCAN single point with band energies (16 atoms, 120 k-points, bands at 4 k-points): 9 s on 16 vCPUs (AMD EPYC).", "Our DFT code, r²SCAN DFPT Γ-point phonons, permittivity and Born charges with their ground state (16 atoms, 60 k-points, further k-points of its own for the field's response): 39 s on 16 vCPUs (AMD EPYC).", "pydefect, finite-size charge corrections, 10 runs: 2 to 3 s each on 4 vCPUs (Intel Xeon), summing to 22 s.", "Our DFT code, r²SCAN single point, 4 runs (80 atoms, 1 k-point): from 24 s (charged cell) to 46 s (spin-polarised) on 4 vCPUs (Intel Xeon), summing to 2.2 min.", "Its runs, timed or not, include those on the perfect crystal, and any on an element, but not those behind its hull of competing phases."]}}